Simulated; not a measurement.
{"material": "Ba(110) on C-ended WC(0001) (tungsten carbide structure)", "family": "metal films on conducting carbides and nitrides", "design": {"metal": "Ba(110)", "substrate": "WC(0001):C"}, "interface": "Ba(110) on C-ended WC(0001) (tungsten carbide structure)", "metal_structure": "bcc", "model": "A clean film on a clean face, at 0 K. It is strained to a common cell with at least six of its atoms to a layer, and never to a smaller one or a multiple of that, even where the two lattices match, so it usually meets the face at many different sites. The work of adhesion is the work to part them, or twice the metal's surface energy if that is less. The contact angle follows from it by the Young–Dupré equation.", "method": "r²SCAN+rVV10 with PAW at 450 eV, in the DFT code. The learned potential PET-MAD searched for the face's reconstruction and the film's placing, and DFT relaxed the lowest that it found, with the ceramic's lower half held and the film's outer layers rigid. There is no dipole correction. Each material's crystal and surface energy, and an insulator's band edges, were calculated once beforehand, and aren't among this design's timed runs.", "check_against_measurements": {"summary": "The work of adhesion was compared with published wetting, mostly read at second hand (Samsonov 1980, Xiao 1996, Nicholas 1998, Frage 2002, and others). Nearly all is of liquid drops, whose works were divided by 0.78, the median ratio of the liquids' measured tensions to the calculated surface energies. Only six pairs on these crystals were scored, too few for a verdict. Changes between Ag, Cu, Co and Ni on TiN were 0.89 J/m² off, against 1.68 for predicting none. The one change of substrate was 2.7 J/m² off, against a single doubtful angle for Co on ZrN, so the least change is supported only for a change of metal. On TiN and TiC, Ag, Cu, Co and Sn came out 0.5 to 1.2 J/m² too high. Pairs that reacted in the laboratory or were disputed were left out, though some are allowed here, such as Co on TiC. The angle was not scored, and the height is unchecked. Those six are all on the rock salt structure. Two that were found later, Cu on Mo₂C and Ag on Ti₂SnC, were missed by 0.1 and 0.2 J/m². The second was calculated to wet fully, so its value is just twice silver's surface energy. The other structures are unchecked, as are films of Sb, Bi and compounds.", "properties": {"work of adhesion": {"bar": "missed, with an error in a change of 1.30 J/m² where at most 0.45 was allowed, on 4 independent changes where 8 were needed", "least_change_taken_as_resolved": "1.5 J/m²"}}}, "work_of_adhesion_J_per_m2": 0.8, "work_to_part_J_per_m2": 3.3, "work_to_part_before_sides_relax_J_per_m2": 3.6, "work_to_part_by_PET_MAD_J_per_m2": 3.82, "given_back_as_sides_relax_J_per_m2": {"film": 0.17, "ceramic": 0.13}, "contact_angle_degrees": 0, "metal_surface_energy_J_per_m2": 0.4, "ceramic_surface_energy_mean_of_both_faces_J_per_m2": 5.39, "first_layer_above_highest_ceramic_atom_angstrom": 2.01, "first_layer_to_nearest_ceramic_atom": {"Ba–W": {"least_angstrom": 3.34, "mean_angstrom": 3.47, "film_atoms": 7, "film_atoms_near_the_least": 7, "near_means_within_angstrom": 0.35}, "Ba–C": {"least_angstrom": 2.51, "mean_angstrom": 2.56, "film_atoms": 7, "film_atoms_near_the_least": 7, "near_means_within_angstrom": 0.35}}, "in_the_top_angstrom_of_a_cell_of_the_bare_face": "1 C", "area_angstrom2": 124.4, "film_principal_strains": [0.0051, -0.0035], "angle_as_laid_between_film_shortest_in_plane_bond_and_face_shortest_repeat_degrees": 24.5, "k_mesh": [5, 1, 1], "structure_relaxed_by_PET_MAD": {"cell_angstrom": [[-0.0, 5.035, 0.0], [-24.707, -2.517, 0.0], [0.0, 0.0, 31.025]], "elements": ["W", "W", "W", "W", "W", "W", "W", "W", "W", "W", "W", "W", "W", "W", "W", "W", "W", "C", "C", "C", "C", "C", "C", "C", "C", "C", "C", "C", "C", "C", "C", "C", "C", "C", "W", "W", "W", "W", "W", "W", "W", "W", "W", "W", "W", "W", "W", "W", "W", "W", "W", "C", "C", "C", "C", "C", "C", "C", "C", "C", "C", "C", "C", "C", "C", "C", "C", "C", "W", "W", "W", "W", "W", "W", "W", "W", "W", "W", "W", "W", "W", "W", "W", "W", "W", "C", "C", "C", "C", "C", "C", "C", "C", "C", "C", "C", "C", "C", "C", "C", "C", "C", "Ba", "Ba", "Ba", "Ba", "Ba", "Ba", "Ba", "Ba", "Ba", "Ba", "Ba", "Ba", "Ba", "Ba", "Ba", "Ba", "Ba", "Ba", "Ba", "Ba", "Ba", "Ba", "Ba", "Ba", "Ba", "Ba", "Ba", "Ba"], "positions_angstrom": [[-23.254, -0.0, 5.5], [-20.347, -0.0, 5.5], [-21.8, 2.517, 5.5], [-17.44, -0.0, 5.5], [-18.894, 2.517, 5.5], [-14.534, -0.0, 5.5], [-15.987, 2.517, 5.5], [-11.627, -0.0, 5.5], [-13.08, 2.517, 5.5], [-8.72, -0.0, 5.5], [-10.174, 2.517, 5.5], [-5.814, -0.0, 5.5], [-7.267, 2.517, 5.5], [-2.907, -0.0, 5.5], [-4.36, 2.517, 5.5], [-0.0, 5.034, 5.5], [-1.454, 2.517, 5.5], [-23.254, 1.678, 6.859], [-20.347, 1.678, 6.859], [-21.8, -0.839, 6.859], [-17.44, 1.678, 6.859], [-18.894, -0.839, 6.859], [-14.534, 1.678, 6.859], [-15.987, -0.839, 6.859], [-11.627, 1.678, 6.859], [-13.08, -0.839, 6.859], [-8.72, 1.678, 6.859], [-10.174, -0.839, 6.859], [-5.814, 1.678, 6.859], [-7.267, 4.195, 6.859], [-2.907, 1.678, 6.859], [-4.36, 4.195, 6.859], [-0.0, 1.678, 6.859], [-1.454, 4.195, 6.859], [-23.254, 0.0, 8.296], [-20.347, -0.0, 8.296], [-21.8, 2.517, 8.296], [-17.44, 0.0, 8.296], [-18.894, 2.517, 8.296], [-14.534, 0.0, 8.296], [-15.987, 2.517, 8.296], [-11.627, 0.0, 8.296], [-13.08, 2.517, 8.296], [-8.72, 0.0, 8.296], [-10.173, 2.517, 8.296], [-5.813, 0.0, 8.296], [-7.267, 2.517, 8.296], [-2.907, 0.0, 8.296], [-4.36, 2.517, 8.296], [0.0, 0.0, 8.296], [-1.453, 2.517, 8.296], [-23.255, 1.679, 9.653], [-20.346, 1.679, 9.653], [-21.8, -0.837, 9.655], [-17.438, 1.679, 9.654], [-18.891, -0.837, 9.657], [-14.531, 1.678, 9.671], [-15.988, -0.84, 9.661], [-11.628, 1.68, 9.669], [-13.079, -0.841, 9.656], [-8.72, 1.68, 9.656], [-10.172, -0.839, 9.657], [-5.814, 1.678, 9.657], [-7.265, 4.197, 9.654], [-2.906, 1.677, 9.658], [-4.356, 4.197, 9.671], [0.002, 1.678, 9.659], [-1.455, 4.196, 9.671], [-23.244, -0.006, 11.18], [-20.343, 0.005, 11.21], [-21.792, 2.524, 11.192], [-17.441, -0.007, 11.184], [-18.893, 2.524, 11.197], [-14.539, 0.012, 11.227], [-15.977, 2.52, 11.213], [-11.618, 0.018, 11.214], [-13.077, 2.513, 11.171], [-8.716, 0.003, 11.184], [-10.178, 2.524, 11.212], [-5.803, 0.006, 11.21], [-7.265, 2.519, 11.181], [-2.903, -0.003, 11.174], [-4.36, 2.535, 11.219], [-0.003, 5.038, 11.211], [-1.441, 2.531, 11.228], [-23.222, 1.687, 12.34], [-20.341, 1.673, 12.37], [-21.811, -0.822, 12.383], [-17.457, 1.688, 12.345], [-18.867, -0.825, 12.386], [-14.515, 1.685, 12.445], [-15.986, -0.85, 12.395], [-11.65, 1.709, 12.44], [-13.065, -0.811, 12.331], [-8.693, 1.695, 12.361], [-10.164, -0.839, 12.376], [-5.811, 1.676, 12.374], [-7.282, 4.214, 12.356], [-2.906, 1.707, 12.338], [-4.326, 4.22, 12.446], [0.017, 1.67, 12.388], [-1.456, 4.211, 12.446], [-13.288, 3.012, 14.48], [-9.951, 5.825, 14.397], [-20.345, 3.332, 14.393], [-16.39, 5.772, 14.419], [-27.486, 2.968, 14.487], [-24.297, 5.783, 14.406], [-30.77, 5.805, 14.397], [-12.597, 5.653, 18.41], [-9.032, 3.184, 18.424], [-19.564, 5.719, 18.427], [-16.049, 3.186, 18.485], [-26.703, 5.651, 18.491], [-23.151, 3.176, 18.412], [-30.203, 3.188, 18.471], [-12.622, 3.176, 21.983], [-9.092, 5.694, 21.983], [-19.681, 3.176, 21.983], [-16.151, 5.694, 21.983], [-26.74, 3.176, 21.983], [-23.21, 5.694, 21.983], [-30.27, 5.694, 21.983], [-12.622, 5.694, 25.525], [-9.092, 3.176, 25.525], [-19.681, 5.694, 25.525], [-16.151, 3.176, 25.525], [-26.74, 5.694, 25.525], [-23.21, 3.176, 25.525], [-30.27, 3.176, 25.525]]}, "structure_relaxed_by_DFT": {"cell_angstrom": [[-0.0, 5.035, 0.0], [-24.707, -2.517, 0.0], [0.0, 0.0, 31.025]], "elements": ["W", "W", "W", "W", "W", "W", "W", "W", "W", "W", "W", "W", "W", "W", "W", "W", "W", "C", "C", "C", "C", "C", "C", "C", "C", "C", "C", "C", "C", "C", "C", "C", "C", "C", "W", "W", "W", "W", "W", "W", "W", "W", "W", "W", "W", "W", "W", "W", "W", "W", "W", "C", "C", "C", "C", "C", "C", "C", "C", "C", "C", "C", "C", "C", "C", "C", "C", "C", "W", "W", "W", "W", "W", "W", "W", "W", "W", "W", "W", "W", "W", "W", "W", "W", "W", "C", "C", "C", "C", "C", "C", "C", "C", "C", "C", "C", "C", "C", "C", "C", "C", "C", "Ba", "Ba", "Ba", "Ba", "Ba", "Ba", "Ba", "Ba", "Ba", "Ba", "Ba", "Ba", "Ba", "Ba", "Ba", "Ba", "Ba", "Ba", "Ba", "Ba", "Ba", "Ba", "Ba", "Ba", "Ba", "Ba", "Ba", "Ba"], "positions_angstrom": [[-23.254, -0.0, 5.5], [-20.347, -0.0, 5.5], [-21.8, 2.517, 5.5], [-17.44, -0.0, 5.5], [-18.894, 2.517, 5.5], [-14.534, -0.0, 5.5], [-15.987, 2.517, 5.5], [-11.627, -0.0, 5.5], [-13.08, 2.517, 5.5], [-8.72, -0.0, 5.5], [-10.174, 2.517, 5.5], [-5.814, -0.0, 5.5], [-7.267, 2.517, 5.5], [-2.907, -0.0, 5.5], [-4.36, 2.517, 5.5], [-0.0, 5.034, 5.5], [-1.454, 2.517, 5.5], [-23.254, 1.678, 6.859], [-20.347, 1.678, 6.859], [-21.8, -0.839, 6.859], [-17.44, 1.678, 6.859], [-18.894, -0.839, 6.859], [-14.534, 1.678, 6.859], [-15.987, -0.839, 6.859], [-11.627, 1.678, 6.859], [-13.08, -0.839, 6.859], [-8.72, 1.678, 6.859], [-10.174, -0.839, 6.859], [-5.814, 1.678, 6.859], [-7.267, 4.195, 6.859], [-2.907, 1.678, 6.859], [-4.36, 4.195, 6.859], [-0.0, 1.678, 6.859], [-1.454, 4.195, 6.859], [-23.254, 0.0, 8.296], [-20.347, 0.0, 8.296], [-21.8, 2.517, 8.296], [-17.44, 0.0, 8.296], [-18.894, 2.517, 8.296], [-14.534, 0.0, 8.296], [-15.987, 2.517, 8.296], [-11.627, 0.0, 8.296], [-13.08, 2.517, 8.296], [-8.72, 0.0, 8.296], [-10.173, 2.517, 8.296], [-5.813, 0.0, 8.296], [-7.267, 2.517, 8.296], [-2.907, 0.0, 8.296], [-4.36, 2.517, 8.296], [0.0, 0.0, 8.296], [-1.453, 2.517, 8.296], [-23.25, 1.679, 9.656], [-20.347, 1.675, 9.656], [-21.799, -0.838, 9.659], [-17.443, 1.679, 9.657], [-18.895, -0.838, 9.658], [-14.536, 1.676, 9.664], [-15.989, -0.841, 9.663], [-11.625, 1.676, 9.664], [-13.08, -0.836, 9.656], [-8.719, 1.68, 9.655], [-10.172, -0.841, 9.661], [-5.814, 1.676, 9.661], [-7.266, 4.197, 9.656], [-2.907, 1.682, 9.656], [-4.361, 4.194, 9.664], [0.003, 1.676, 9.663], [-1.451, 4.193, 9.664], [-23.251, -0.005, 11.162], [-20.347, -0.005, 11.182], [-21.794, 2.517, 11.173], [-17.441, -0.004, 11.167], [-18.896, 2.516, 11.173], [-14.537, 0.015, 11.2], [-15.98, 2.521, 11.19], [-11.622, 0.015, 11.196], [-13.08, 2.51, 11.152], [-8.72, -0.002, 11.16], [-10.177, 2.518, 11.19], [-5.808, 0.001, 11.19], [-7.263, 2.516, 11.161], [-2.904, -0.008, 11.152], [-4.363, 2.533, 11.196], [-0.005, 5.037, 11.189], [-1.447, 2.53, 11.201], [-23.23, 1.693, 12.29], [-20.344, 1.656, 12.314], [-21.83, -0.823, 12.326], [-17.456, 1.693, 12.296], [-18.861, -0.825, 12.321], [-14.5, 1.689, 12.381], [-15.982, -0.865, 12.34], [-11.654, 1.694, 12.382], [-13.075, -0.84, 12.276], [-8.691, 1.698, 12.3], [-10.17, -0.861, 12.334], [-5.81, 1.657, 12.333], [-7.291, 4.216, 12.304], [-2.912, 1.676, 12.275], [-4.323, 4.215, 12.382], [0.003, 1.65, 12.342], [-1.475, 4.198, 12.38], [-13.087, 2.952, 14.465], [-9.911, 5.829, 14.362], [-20.329, 3.346, 14.36], [-16.258, 5.83, 14.374], [-27.495, 2.968, 14.464], [-24.353, 5.813, 14.367], [-30.732, 5.836, 14.361], [-12.697, 5.672, 18.443], [-9.158, 3.187, 18.432], [-19.716, 5.717, 18.452], [-16.187, 3.196, 18.463], [-26.812, 5.672, 18.509], [-23.276, 3.185, 18.417], [-30.323, 3.195, 18.467], [-12.61, 3.177, 22.023], [-9.081, 5.694, 22.023], [-19.67, 3.177, 22.023], [-16.14, 5.694, 22.023], [-26.729, 3.177, 22.023], [-23.199, 5.694, 22.023], [-30.258, 5.694, 22.023], [-12.61, 5.694, 25.565], [-9.081, 3.177, 25.565], [-19.67, 5.694, 25.565], [-16.14, 3.177, 25.565], [-26.729, 5.694, 25.565], [-23.199, 3.177, 25.565], [-30.258, 3.177, 25.565]]}, "work_of_adhesion_is_capped": "The calculated work to part is larger than the metal's own work of cohesion, so the work of adhesion is the latter. The work to part is the interface's, and a margin of under about 0.1 J/m² doesn't settle which would break first.", "run_times": ["search of a film's placings with PET-MAD (130 atoms): 132 s on 16 vCPUs (AMD EPYC).", "r²SCAN+rVV10 relaxation of a slab, 5 runs (28 to 130 atoms): 30 to 346 s each on 16 vCPUs (AMD EPYC, Intel Xeon)."]}